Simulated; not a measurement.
{"formula": "La2WO6", "space_group": "Pmn2_1", "property": "point defect", "of": {"defect": "interstitial H"}, "method": {"name": "r²SCAN supercell at one k-point, searched from several starting structures in PBEsol, corrected for its size, and set against HSE06's band edges", "program": "VASP 6.6.1, with our DFT code for the band edges and the permittivity, and pydefect 0.10.1 for the correction", "known_error": "This sort of defect wasn't checked systematically, but donors' levels deeper than 0.1 eV were 0.4 eV from measured ones on average, and anion vacancies' 0.6 eV; formation energies were 0.5 eV off for Schottky and Frenkel pairs, nearly all in halides, and a like calculation of neutral oxygen vacancies was 0.8 eV off."}, "notes": ["Charges from +1 to −1 were calculated, in a supercell of 108 atoms whose images lie 10.5 Å apart. There, at one mean-value k-point, away from Γ, VASP relaxed eleven defect structures with PBEsol, and then, with r²SCAN, the best at each charge that the defect held. A relaxation stops, often at its first step in the second functional, once it is predicted to gain under 4 meV more in the first or 8 meV in the second, and that gain is counted. One that runs out of steps may have up to 50 meV left. The size correction (after Kumagai and Oba) uses a static permittivity of 18 to 25 by axis.", "The remaining notes are on the crystal's structure and ground state.", "A real form can lie above another if it is made at high pressure or temperature. DFT can also misrank two forms, as r²SCAN puts rutile above anatase, and hcp Co above bcc.", "In a wide-gap oxide of Ti, V, Nb, Ta, Mo or W, the gap in r²SCAN is typically 0 to 15% below the measured edge of absorption, by our tests."], "caution": "Some of these results are doubtful; see the notes after them.", "structure": {"cell": {"a": 16.578, "b": 8.89, "c": 5.529}, "sites": [["La", "2a", 0, 0.0371, 0], ["La", "2a", 0, 0.7106, 0.4158], ["La", "4b", 0.1598, 0.0059, 0.5065], ["La", "4b", 0.1811, 0.3411, 0.0371], ["W", "2a", 0, 0.2492, 0.5205], ["W", "4b", 0.1682, 0.7299, 0.989], ["O", "2a", 0, 0.0077, 0.5414], ["O", "2a", 0, 0.4482, 0.5373], ["O", "4b", 0.0794, 0.2117, 0.2743], ["O", "4b", 0.0837, 0.2139, 0.7565], ["O", "4b", 0.0957, 0.874, 0.17], ["O", "4b", 0.0996, 0.7709, 0.7283], ["O", "4b", 0.1108, 0.5828, 0.1494], ["O", "4b", 0.2296, 0.572, 0.8593], ["O", "4b", 0.2416, 0.798, 0.231], ["O", "4b", 0.2449, 0.8608, 0.7701]], "relaxed_in": "r²SCAN", "starting_structure": "a measured one from the Crystallography Open Database"}, "values": {"host_band_gap_eV": 4.34, "stable_charges": [1, 0, -1], "transition_levels": [{"charges": "+1/0", "above_valence_band_eV": 3.5, "below_conduction_band_eV": 0.84, "kind": "electron localised at the defect"}, {"charges": "0/-1", "above_valence_band_eV": null, "below_conduction_band_eV": null}], "formation_energy_with_fermi_level_at_valence_band_top_eV": {"+1": -2.21, "0": 1.29, "-1": 4.81}, "formation_energy_with_fermi_level_in_mid_gap_eV": -0.04, "growth_for_these_energies": {"favours_the_defect": "most", "chemical_potentials_from_elements_at_0_K_eV": {"H": -0.71}, "in_equilibrium_with": ["H₂ gas at 1000 K and 1 bar"]}, "unpaired_electrons": {"+1": 0, "0": 1, "-1": 0}, "capture_of_a_carrier": {"charge_before": 0, "captures": "hole", "zero_phonon_line_eV": 3.5, "relaxation_energy_eV": 0.97, "mean_phonon_energy_meV": 73, "huang_rhys_factor": 13.2, "classical_barrier_to_nonradiative_capture_eV": 1.66, "emission_peak_if_radiative_eV": 2.53, "emission_width_at_300_K_eV": 0.67}}, "ground_state": {"method": "r²SCAN", "program": "our DFT code", "energy_above_hull_meV_per_atom": 7, "magnetic_order": "none"}, "notes_on_the_results": {"notes": ["Aligned by the mean electrostatic potential, HSE06's valence-band top lies 0.70 eV below r²SCAN's, and its conduction-band bottom 0.43 eV above r²SCAN's, whose gap is 3.21 eV with the supercell's settings. These values leave out spin–orbit coupling, which narrows the ground state's gap by 0.04 eV. Unless it is said below, a deep level stays put while those edges move, so its depth changes by that edge's shift.", "At the level (+1/0) the electron is localised on a single W (one with 6 O neighbours). Its energy is taken from the orbital that it fills, in the distorted cell with that orbital empty, since r²SCAN would spread it out, and moves with the conduction-band bottom from r²SCAN to HSE06. The level (0/−1) isn't settled, since if the localised electron comes out too deep, it comes out too near the conduction band. The crossing (+1/−1) doesn't depend on that, and lies 3.51 eV above the valence-band top.", "At a charge of +1, it has 1 O at 1.00 Å. At a charge of −1, it has 1 W at 1.89 Å, 2 O at 2.15 to 2.19 Å and 2 La at 2.43 to 2.65 Å. At a charge of 0 the defect has the localised electron. 70% of its orbital is on one W, with 6% on one O nearby. The W's 6 bonds to O, of 1.77 to 2.14 Å, lengthen by between 0.00 and 0.10 Å.", "At a charge of 0 the defect can capture a hole from the valence-band top, which frees 3.50 eV. The atoms then move, by 2.3 amu^½ Å in mass-weighted distance, and give 0.97 eV to phonons, so the emission peaks at 2.53 eV. Of that relaxation, 0.26 eV is the correction for the cell's size, mostly for the ions' polarisation beyond it. The motion and its forces are only those within the cell. By the forces that set off that motion, the phonons' mean energy is 73 meV, and so the Huang–Rhys factor is 13. That makes the band 0.63 eV wide at half its height in the cold, and 0.67 eV at 300 K. The two states' parabolas cross 1.7 eV up, which is the classical barrier to capture without light. Any error in HSE06's gap passes into these energies. Stiff modes rule the phonons' mean energy, so the Huang–Rhys factor is a lower bound. The hole is taken from its band's edge, though by this method it first traps itself in this crystal, by 0.93 eV, which would lower the zero-phonon line by as much. In our tests in GaN, this method's emission peaks were 0.15 to 0.9 eV too low.", "By this method an electron also traps itself in the perfect crystal, by 0.62 eV, so no more than the rest of its depth binds it to the defect.", "These numbers aren't settled, and are only for information. Counted from the valence-band top, the runs put the level (0/−1) at 3.52 eV.", "H₂ is taken as no richer than at 1000 K and 1 bar, and all else is at 0 K. Steam and hydrogen's other gaseous compounds are counted only as solids at 0 K, so in a crystal that hydrogen reduces easily the true formation energy is higher. With the Fermi level less than 2.21 eV above the valence-band top its energy is below zero, so it would form until it had pushed the Fermi level back.", "The charge 0 is stable by only 0.01 eV, which is within this method's error, so it may not be stable at all. Only its likeliest places were calculated, so a lower one may have been missed. Only the nearest neighbours are listed, so longer bonds may be left out. In such a compound of W, HSE06's gap may be too wide as well as too narrow, and the levels' depths err with it. The edges' error also passes into the formation energies of charged states, and of those with a shallow or localised carrier.", "The remaining notes are on the crystal's structure and ground state.", "The crystal lies 7 meV per atom above another structure of this formula, one from the Materials Project in space group P2_12_12_1."]}, "run_times": {"this_property": ["Our DFT code, r²SCAN single point (54 atoms, 12 k-points): 43 s on 4 vCPUs (AMD EPYC).", "Our DFT code, HSE06 single point with band energies (54 atoms, 8 k-points, bands at 2 k-points): 6.3 min on 32 vCPUs (AMD EPYC).", "Our DFT code, r²SCAN single point with band energies (54 atoms, 30 k-points, bands at 4 k-points): 30 s on 16 vCPUs (AMD EPYC).", "Our DFT code, r²SCAN DFPT Γ-point phonons, permittivity and Born charges with their ground state (54 atoms, 12 k-points, further k-points of its own for the field's response): 8.0 min on 16 vCPUs (AMD EPYC).", "pydefect, finite-size charge corrections, 18 runs: 2 to 5 s each on 4 vCPUs, summing to 47 s.", "Its runs, timed or not, include those on the perfect crystal, and any on an element, but not those behind its hull of competing phases."]}}